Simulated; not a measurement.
{"formula": "Ti2BiAs", "space_group": "P6_3/mmc", "property": "electric field gradients and quadrupole couplings", "method": {"name": "r²SCAN", "program": "dft", "known_error": "In our tests on 74 crystals, 83 quadrupole couplings of various elements lay typically 10% from the measured ones, and within 25% four times in five, though small ones can be far off."}, "notes": ["The gradients are for atoms at rest. Vzz is the tensor's principal value of largest size. A coupling is the size of eQVzz/h, for the isotope's tabulated quadrupole moment Q (Stone, IAEA, INDC(NDS)-0833, 2021, and for Bi arXiv:2503.19488). The gradients are calculated with harder PAW data than usual, which can change the gradients at elements other than Bi by about a tenth.", "Spin–orbit coupling is left out, which can move the gradients at and beside Bi. In our tests it moved some heavy elements' by next to nothing, and Bi's in Bi₂Se₃ by over half."], "caution": "Some of these results are doubtful; see the notes after them.", "values": {"sites": {"Ti": {"Vzz_1e21_V_per_m2": -0.83, "asymmetry": 0.0, "isotope": "49Ti", "quadrupole_coupling_size_MHz": 4.95, "highest_NQR_line_MHz": 1.06}, "Bi": {"Vzz_1e21_V_per_m2": -20.0, "asymmetry": 0.0, "Vzz_axis": "along c", "isotope": "209Bi", "quadrupole_coupling_size_MHz": 204, "highest_NQR_line_MHz": 34.0}, "As": {"Vzz_1e21_V_per_m2": 1.81, "asymmetry": 0.0, "isotope": "75As", "quadrupole_coupling_size_MHz": 13.6, "highest_NQR_line_MHz": 6.8}}}, "structure": {"cell": {"a": 3.785, "c": 12.843}, "sites": [["Ti", "4f", "1/3", "2/3", 0.6014], ["Bi", "2c", "1/3", "2/3", 0.25], ["As", "2a", 0, 0, 0]], "relaxed_in": "r²SCAN", "starting_structure": "a calculated one from the Alexandria database"}, "ground_state": {"method": "r²SCAN", "program": "dft", "energy_above_hull_meV_per_atom": 29, "magnetic_order": "none"}, "notes_on_the_results": {"notes": ["By Löwdin's projections, Bi's p orbital along the axis of Vzz holds 1.30 electrons, and the two across it 1.20 each on average. These counts move charge from anions to cations, so they compare only between sites with like neighbours, and to about 0.03 electron. In our tests an imbalance of under 0.2 electron followed the gradient poorly.", "At Ti and As, a coarser mesh of k-points may change the gradient by up to a quarter, or by 0.04 × 10²¹ V/m² where it is small."]}, "run_times": {"this_property": ["r²SCAN single point with electric field gradients (8 atoms, 3,388 k-points, 800 eV cutoff): 26 s on 16 vCPUs (AMD EPYC).", "r²SCAN single point with electric field gradients (8 atoms, 1,445 k-points, 800 eV cutoff): 45 s on 4 vCPUs (AMD EPYC).", "r²SCAN single point (8 atoms, 676 k-points): 21 s on 4 vCPUs (AMD EPYC).", "Together these used 11 vCPU-minutes."]}}